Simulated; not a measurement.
{"formula": "Mg5Pd2", "space_group": "P6_3/mmc", "property": "surface energy and work function", "of": {"face": "(1 0 -1 0)", "termination": "half a plane of Mg, with Mg at 0.61 Å beneath it as cut"}, "method": {"name": "r²SCAN on a slab", "program": "dft", "known_error": "In our r²SCAN tests, work functions were 0.2 eV too low on average and up to 0.7 (37 faces of 16 crystals), and five elements' mean surface energies within 21% of measurement; compounds' are untested."}, "notes": ["The surface stress is rough: in our test on one face of a metal, it went from 0.8 to 1.9 N/m with the mesh and the thickness.", "The cut leaves half of one plane on each side, and a face that ends in a whole plane can have very different values.", "The cut breaks 25.6 Mg–Mg (2.94 to 3.14 Å), 22.7 Mg–Pd (2.74 to 3.11 Å) and 5.7 Pd–Pd (3.19 Å) bonds per nm², for the two new faces together.", "The slab is bare and stoichiometric. A learned potential (PET-OMat) chose its cut and starting positions, from which r²SCAN relaxed it. A reconstruction may have been missed, and no other thickness was tried."], "caution": "The crystal's structure or ground state is in some doubt; see the notes after the results.", "values": {"surface_energy_J_per_m2": 0.99, "work_function_eV": 3.6, "tensile_surface_stress_averaged_over_directions_N_per_m": 1.6, "outer_atoms_move_out_from_slab_middle_A": {"Mg": -0.07}}, "structure": {"cell": {"a": 8.667, "c": 8.125}, "sites": [["Mg", "2a", 0, 0, 0], ["Mg", "6h", 0.5403, 0.0806, 0.25], ["Mg", "12k", 0.1931, 0.3862, 0.0627], ["Pd", "2c", "1/3", "2/3", 0.25], ["Pd", "6h", 0.8772, 0.7544, 0.25]], "relaxed_in": "r²SCAN", "starting_structure": "a measured one from the Crystallography Open Database", "slab": {"atoms": 56, "thickness_A": 15.0, "surface_cell": {"a": 8.12, "b": 8.67, "gamma": 90.0}}}, "ground_state": {"method": "r²SCAN", "program": "dft", "energy_above_hull_meV_per_atom": 0, "magnetic_order": "none"}, "notes_on_the_results": {"notes": ["Another cut of this face gives 1.0 J/m², as the mean of its two sides.", "The remaining notes are on the crystal's structure and ground state.", "Learned potentials relaxed some other structures of this formula and put them higher, and DFT didn't calculate them, so one may still be lower."]}, "run_times": {"this_property": ["The learned potential PET-OMat, first guess at the structure, which DFT may not use (28 atoms): 9 s on 4 vCPUs (Intel Xeon).", "The learned potential PET-OMat, screening and relaxations of candidate slabs, 4 runs: from 92 s (at most 162 atoms, 3 faces) to 4.2 min (at most 112 atoms, 10 faces) on 16 vCPUs, summing to 11 min.", "r²SCAN relaxation in a fixed cell, 6 runs (cell with vacuum, 4 steps): from 43 s (56 atoms, 25 k-points) to 4.2 min (112 atoms, 12 k-points) on 16 vCPUs (AMD EPYC), summing to 12 min.", "r²SCAN single point, 11 runs: from 14 s (28 atoms, 392 k-points) to 3.7 min (112 atoms, 20 k-points, cell with vacuum) on 16 vCPUs (AMD EPYC), summing to 18 min.", "Together these used 11 vCPU-hours.", "These runs were for 6 cuts of its faces together."]}}